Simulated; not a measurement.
{"formula": "Sr3SeS2", "space_group": "P-3m1", "property": "Bader charges", "method": {"name": "r²SCAN+rVV10, with Bader's analysis of the density", "program": "our DFT code", "known_error": "In our tests on over 100 crystals, our DFT code's and VASP's mean charges of an element differed by 0.01 e in the median, and by about 0.3 e at most, in perchlorates, where our DFT code's match a calculation with all the electrons."}, "notes": ["A Bader charge is not an oxidation state: in a salt it's usually smaller, and in an alloy it also counts how the atoms share the space.", "Our own script averages the atoms' charges, and gives any maximum of the density on a bond between two like atoms of a non-metal or metalloid to those atoms.", "The remaining notes are on the crystal's structure and ground state.", "The gap in r²SCAN+rVV10 is typically 20 to 30% too narrow, by our tests."], "structure": {"cell": {"a": 4.306, "c": 10.556}, "sites": [["Sr", "1a", 0, 0, 0], ["Sr", "2d", "1/3", "2/3", 0.3259], ["Se", "1b", 0, 0, 0.5], ["S", "2d", "1/3", "2/3", 0.837]], "relaxed_in": "r²SCAN+rVV10", "starting_structure": "a calculated one from the Open Quantum Materials Database"}, "values": {"mean_charges_e": {"Sr": 1.52, "Se": -1.49, "S": -1.53}, "mean_basin_volumes_Å3": {"Sr": 19.1, "Se": 39.8, "S": 36.2}}, "ground_state": {"method": "r²SCAN+rVV10", "program": "our DFT code", "energy_above_hull_meV_per_atom": 5, "magnetic_order": "none"}, "run_times": {"this_property": ["Our DFT code, r²SCAN+rVV10 single point with Bader charges (6 atoms, 243 k-points): 11 s on 4 vCPUs (AMD EPYC)."]}}